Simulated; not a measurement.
{"formula": "WRu3", "space_group": "Pmmn", "property": "plasma frequency and Fermi velocity", "method": {"name": "r²SCAN", "program": "The DFT code and BoltzTraP2 26.3.1", "known_error": "In our tests on 28 metals, its plasma frequencies missed the measured ones by 13% in the median and were mostly too high, most of all in the magnets Fe and FeSn, at 1.7 and 2.6 times the measured."}, "notes": ["BoltzTraP2 interpolated the bands from 14620 irreducible k-points. The sums over the Fermi surface are at 300 K, without spin–orbit coupling. The plasma frequency is Drude's, unscreened. All electrons are taken to have one mean free path λ, which isn't calculated. Correlations that make electrons heavier are left out."], "caution": "The crystal's structure or ground state is in some doubt; see the notes after the results.", "structure": {"origin_choice": 2, "cell": {"a": 4.334, "b": 5.476, "c": 4.739}, "sites": [["W", "2a", 0.25, 0.25, 0.1626], ["Ru", "2b", 0.25, 0.75, 0.1683], ["Ru", "4e", 0.25, 0.0001, 0.6669]], "relaxed_in": "r²SCAN", "starting_structure": "a calculated one from the Alexandria database"}, "values": {"plasma_frequency_eV": 5.41, "rms_fermi_velocity_1e5_m_per_s": 3.96, "resistivity_times_mean_free_path_1e-16_ohm_m2": 7.32, "lowest_plasma_frequency_eV": 4.49, "highest_plasma_frequency_eV": 6.59, "resistivity_times_mean_free_path_along_best_axis_1e-16_ohm_m2": 4.85, "resistivity_times_mean_free_path_along_worst_axis_1e-16_ohm_m2": 10.5}, "ground_state": {"method": "r²SCAN", "program": "dft", "energy_above_hull_meV_per_atom": 16, "magnetic_order": "none"}, "notes_on_the_results": {"notes": ["The plasma frequency is 6.59 eV along a, 4.92 along b and 4.49 along c, with a root mean square of 5.41.", "The resistivity times λ is 4.85 × 10⁻¹⁶ Ω m² along a, 9.22 along b and 10.5 along c, with a harmonic mean of 7.32.", "The remaining notes are on the crystal's structure and ground state.", "The crystal lies 16 meV per atom above another structure of this formula, one from the Materials Project in space group P6_3/mmc."]}, "run_times": {"this_property": ["r²SCAN single point with band energies (8 atoms, 420 k-points, bands at 120 k-points): 12 s on 4 vCPUs (AMD EPYC).", "r²SCAN single point with band energies, 25 runs (8 atoms, 420 k-points): from 8 s (bands at 300 k-points) to 19 s (bands at 1,329 k-points) on 16 vCPUs (AMD EPYC), summing to 6.1 min.", "BoltzTraP2, band interpolation and Boltzmann transport, 4 runs (8 atoms): from 5 s (8 bands, 120 irreducible k-points) to 22 s (8 bands, 1,980 irreducible k-points) on 4 vCPUs (Intel Xeon), summing to 43 s.", "BoltzTraP2, band interpolation and Boltzmann transport, 2 runs (8 atoms, 8 bands): 1.8 min (5,400 irreducible k-points) and 14 min (14,620 irreducible k-points) on 32 vCPUs (AMD EPYC).", "Together these used 9.8 vCPU-hours."]}}